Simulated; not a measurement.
{"formula": "K2Tl3Cl5", "space_group": "C2/m", "property": "orbital make-up of the electronic states", "method": {"name": "r²SCAN+rVV10, with Löwdin's projections of the states", "program": "our DFT code", "known_error": "In our tests on 61 crystals, our DFT code and VASP agreed within 0.05 eV on a centre and 1 point on a share nine times in ten, but another choice of orbitals often changes a share by 10 to 60% of itself, and typically moves a centre by 0.1 eV, or by 0.3 for an early metal's d and 0.7 for a metal's p."}, "notes": ["Our DFT code projects the states on free atoms' orbitals, made orthogonal by Löwdin's method, and our own script averages over energy, so counts and shares are approximate.", "A shell's centre is the mean energy of the middle 80% of its filled states, over all its element's atoms, and its marks are the means around their 10% and 90% points. Its count includes its share of the bonds, so a formally empty shell has one too.", "Energies are from the valence-band top, and states are counted down to −17 eV. A shell may have gaps between its marks, so its centre is a mean and needn't be a level. Weight in a distant band can pull a mark far out, and the centre too.", "The shares of the highest filled and the lowest empty state are means over any states that are degenerate with them. Those within 0.3 eV can differ, since a flatter band nearby can outweigh that state.", "The rest of the states lies in shells that aren't named, such as most elements' outer s, or in no orbital, as between the atoms. Most metals' empty p shells aren't projected on, so their neighbours' counts and shares take in part of that weight.", "These states are calculated without spin–orbit coupling, which would split Tl 6p.", "The remaining notes are on the crystal's structure and ground state.", "Without spin–orbit coupling, the gap in r²SCAN+rVV10 of a halide of Tl or Pb is typically about 10% too narrow.", "With spin–orbit coupling a gap in r²SCAN+rVV10 is usually too narrow, so it needn't be nearer the real one than the gap without."], "structure": {"cell": {"a": 16.465, "b": 4.136, "c": 11.322, "beta": 126.67}, "sites": [["K", "4i", 0.1663, 0, 0.7678], ["Tl", "2a", 0, 0, 0], ["Tl", "4i", 0.3901, 0, 0.6361], ["Cl", "2d", 0, 0.5, 0.5], ["Cl", "4i", 0.2209, 0, 0.3022], ["Cl", "4i", 0.3868, 0, 0.0743]], "relaxed_in": "r²SCAN+rVV10", "starting_structure": "a calculated one from the Alexandria database"}, "values": {"filled_shells": {"K 3p": {"electrons_per_atom": 6.0, "centre_eV": -12.0, "lower_mark_eV": -12.1, "upper_mark_eV": -11.9}, "Tl 6s": {"electrons_per_atom": 1.9, "centre_eV": -3.35, "lower_mark_eV": -4.9, "upper_mark_eV": -0.2}, "Tl 6p": {"electrons_per_atom": 0.8, "centre_eV": null, "lower_mark_eV": null, "upper_mark_eV": -1.5}, "Cl 3p": {"electrons_per_atom": 5.6, "centre_eV": -1.64, "lower_mark_eV": -3.0, "upper_mark_eV": -0.6}}, "shares_within_0.3_eV_of_the_valence_band_top_percent": {"Cl 3p": 68, "Tl 6s": 29, "Tl 6p": 2, "the rest": 2}, "shares_within_0.3_eV_of_the_conduction_band_bottom_percent": {"Tl 6p": 79, "Cl 3p": 13, "Tl 6s": 1, "the rest": 7}, "shares_of_the_highest_filled_state_percent": {"Cl 3p": 64, "Tl 6s": 34, "Tl 6p": 1, "the rest": 1}, "shares_of_the_lowest_empty_state_percent": {"Tl 6p": 79, "Cl 3p": 13, "the rest": 7}}, "ground_state": {"method": "r²SCAN+rVV10", "program": "our DFT code", "energy_above_hull_meV_per_atom": 67, "magnetic_order": "none"}, "notes_on_the_results": {"notes": ["Part of Tl 6p lies far down, among the s bands, which pull its lower mark down to −14.0 eV, and can pull its centre too, which comes out at −4.39 eV, so neither is given as a value.", "The highest energy at which K 3p holds most of the states is −11.91 eV, and the next band begins 1.80 eV above that."]}, "run_times": {"this_property": ["Our DFT code, r²SCAN+rVV10 single point with density of states (10 atoms, 7×7×7 k-mesh, 14×14×14 k-mesh for the density of states): 95 s on 16 vCPUs (Intel Xeon)."]}}